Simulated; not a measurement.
{"formula": "HfTi4Bi", "space_group": "C2/m", "property": "orbital make-up of the electronic states", "method": {"name": "r²SCAN, with Löwdin's projections of the states", "program": "our DFT code", "known_error": "In our tests on 61 crystals, our DFT code and VASP agreed within 0.05 eV on a centre and 1 point on a share nine times in ten, but another choice of orbitals often changes a share by 10 to 60% of itself, and typically moves a centre by 0.1 eV, or by 0.3 for an early metal's d and 0.7 for a metal's p."}, "notes": ["Our DFT code projects the states on free atoms' orbitals, made orthogonal by Löwdin's method, and our own script averages over energy, so counts and shares are approximate.", "A shell's centre is the mean energy of the middle 80% of its filled states, over all its element's atoms, and its marks are the means around their 10% and 90% points. Its count includes its share of the bonds, so a formally empty shell has one too.", "Energies are from the Fermi level, and states are counted down to −17 eV. A shell may have gaps between its marks, so its centre is a mean and needn't be a level. Weight in a distant band can pull a mark far out, and the centre too.", "Densities of states are of both spins, and are converged to about 5%, except beside narrow peaks and in dips. Those at the Fermi level are averaged over about 0.1 eV, so beside a steep edge they take in its tail.", "The rest of the states lies in shells that aren't named, such as most elements' outer s, or in no orbital, as between the atoms. Most metals' empty p shells aren't projected on, so their neighbours' counts and shares take in part of that weight.", "These states are calculated without spin–orbit coupling, which would split Bi 6p and Hf 5d.", "The remaining notes are on the crystal's structure and ground state.", "r²SCAN can give a metal moments that are too large, or that the real one lacks, and can choose the wrong order."], "caution": "The crystal's structure or ground state is in some doubt; see the notes after the results.", "values": {"filled_shells": {"Hf 5d": {"electrons_per_atom": 3.2, "centre_eV": -1.53, "lower_mark_eV": -3.5, "upper_mark_eV": -0.4}, "Ti 3d": {"electrons_per_atom": 2.9, "centre_eV": -1.25, "lower_mark_eV": -3.1, "upper_mark_eV": -0.4}, "Bi 6s": {"electrons_per_atom": 1.6, "centre_eV": -11.98, "lower_mark_eV": -12.5, "upper_mark_eV": -9.2}, "Bi 6p": {"electrons_per_atom": 3.8, "centre_eV": -3.83, "lower_mark_eV": -5.4, "upper_mark_eV": -1.4}}, "states_at_the_fermi_level_per_eV_per_atom": 0.64, "mean_states_per_eV_per_atom_in_ranges_from_the_fermi_level": {"−1.5 to 0 eV": 1.24, "−0.3 to 0 eV": 0.59, "0 to 0.3 eV": 0.76, "0 to 1.5 eV": 1.1}, "shares_at_the_fermi_level_percent": {"Ti 3d": 67, "Hf 5d": 22, "Bi 6p": 2, "the rest": 9}, "states_at_the_fermi_level_per_eV_per_atom_of_its_element": {"Hf 5d": 0.84, "Ti 3d": 0.64, "Bi 6s": 0.007, "Bi 6p": 0.083}}, "structure": {"cell": {"a": 10.162, "b": 3.741, "c": 6.431, "beta": 108.57}, "sites": [["Hf", "2a", 0, 0, 0], ["Ti", "4i", 0.3256, 0, 0.1569], ["Ti", "4i", 0.3248, 0, 0.6662], ["Bi", "2c", 0, 0, 0.5]], "relaxed_in": "r²SCAN", "starting_structure": "a calculated one from the Alexandria database"}, "ground_state": {"method": "r²SCAN", "program": "our DFT code", "energy_above_hull_meV_per_atom": 9, "magnetic_order": "antiferromagnetic"}, "notes_on_the_results": {"notes": ["Within 1.5 eV of the Fermi level the density of states, per eV and atom and averaged over about 0.1 eV, is highest (1.76) at −0.80 eV. It stays above half of that from −1.78 to −0.33 eV, which reaches beyond those 1.5 eV. Within 1.5 eV of the Fermi level it is lowest (0.57) at −0.10 eV.", "The remaining notes are on the crystal's structure and ground state.", "In its magnetic order, a distortion strains the crystal by up to 0.5%, which is averaged out in the structure that is given."]}, "run_times": {"this_property": ["Our DFT code, r²SCAN single point with density of states (12 atoms, 240 k-points, 1,540-point k-mesh for the density of states, spin-polarised): 2.8 min on 16 vCPUs (AMD EPYC)."]}}